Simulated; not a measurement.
{"formula": "BiP5O14", "space_group": "Pnma", "property": "orbital make-up of the electronic states", "method": {"name": "r²SCAN, with Löwdin's projections of the states", "program": "our DFT code", "known_error": "In our tests on 61 crystals, our DFT code and VASP agreed within 0.05 eV on a centre and 1 point on a share nine times in ten, but another choice of orbitals often changes a share by 10 to 60% of itself, and typically moves a centre by 0.1 eV, or by 0.3 for an early metal's d and 0.7 for a metal's p."}, "notes": ["Our DFT code projects the states on free atoms' orbitals, made orthogonal by Löwdin's method, and our own script averages over energy, so counts and shares are approximate.", "A shell's centre is the mean energy of the middle 80% of its filled states, over all its element's atoms, and its marks are the means around their 10% and 90% points. Its count includes its share of the bonds, so a formally empty shell has one too.", "Energies are from the valence-band top, and states are counted down to −12 eV, or −17 for Bi 6s. A shell may have gaps between its marks, so its centre is a mean and needn't be a level. Weight in a distant band can pull a mark far out, and the centre too.", "The shares of the highest filled and the lowest empty state are means over any states that are degenerate with them. Those within 0.3 eV can differ, since a flatter band nearby can outweigh that state.", "The rest of the states lies in shells that aren't named, such as most elements' outer s, or in no orbital, as between the atoms.", "These states are calculated without spin–orbit coupling, which would split Bi 6p.", "The remaining notes are on the crystal's structure and ground state.", "With spin–orbit coupling a gap in r²SCAN is usually too narrow, so it needn't be nearer the real one than the gap without."], "caution": "Some of these results are doubtful; see the notes after them.", "structure": {"cell": {"a": 8.769, "b": 12.963, "c": 9.127}, "sites": [["Bi", "4c", 0.0227, 0.25, 0.0641], ["P", "4c", 0.4315, 0.25, 0.0036], ["P", "8d", 0.0082, 0.5835, 0.2976], ["P", "8d", 0.2438, 0.5634, 0.7714], ["O", "4c", 0.2745, 0.25, 0.9426], ["O", "4c", 0.4645, 0.25, 0.1619], ["O", "8d", 0.007, 0.634, 0.1546], ["O", "8d", 0.0258, 0.1544, 0.5673], ["O", "8d", 0.114, 0.5031, 0.6793], ["O", "8d", 0.1571, 0.111, 0.1585], ["O", "8d", 0.1635, 0.5317, 0.3434], ["O", "8d", 0.1763, 0.623, 0.8926]], "relaxed_in": "r²SCAN", "starting_structure": "a calculated one from the Materials Project"}, "values": {"filled_shells": {"Bi 6s": {"electrons_per_atom": 1.9, "centre_eV": -6.8, "lower_mark_eV": -9.7, "upper_mark_eV": -0.6}, "Bi 6p": {"electrons_per_atom": 1.1, "centre_eV": -4.83, "lower_mark_eV": -6.3, "upper_mark_eV": -2.1}, "P 3p": {"electrons_per_atom": 1.1, "centre_eV": -5.82, "lower_mark_eV": -10.1, "upper_mark_eV": -1.6}, "O 2p": {"electrons_per_atom": 5.0, "centre_eV": -2.93, "lower_mark_eV": -7.7, "upper_mark_eV": -0.4}}, "shares_within_0.3_eV_of_the_valence_band_top_percent": {"O 2p": 93, "Bi 6s": 2, "P 3p": 1, "the rest": 3}, "shares_within_0.3_eV_of_the_conduction_band_bottom_percent": {"Bi 6p": 65, "O 2p": 8, "P 3p": 4, "the rest": 23}, "shares_of_the_highest_filled_state_percent": {"O 2p": 87, "Bi 6s": 8, "P 3p": 1, "Bi 6p": 1, "the rest": 3}, "shares_of_the_lowest_empty_state_percent": {"Bi 6p": 59, "O 2p": 7, "P 3p": 2, "the rest": 32}}, "ground_state": {"method": "r²SCAN", "program": "our DFT code", "energy_above_hull_meV_per_atom": 0, "magnetic_order": "none"}, "notes_on_the_results": {"notes": ["What a shell has below the lowest energy that is counted, as in the 2s bands of N, O and F, is left out, so its count can be short. That limit may run through a band here, so the marks and centres of P 3p may depend on it.", "The remaining notes are on the crystal's structure and ground state.", "The ground state's band edges weren't searched for again with spin–orbit coupling, so its gap with that may be too wide.", "Without spin–orbit coupling, a wide gap in r²SCAN of an oxide of Bi is typically within about 10% of the measured edge of absorption."]}, "run_times": {"this_property": ["Our DFT code, r²SCAN single point with density of states (80 atoms, 3×3×3 k-mesh, 210-point k-mesh for the density of states): 3.5 min on 16 vCPUs (AMD EPYC)."]}}